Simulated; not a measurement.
{"fragment": "CH2CH(C)O", "formula": "C3H3O", "face": "Rh(211)", "about": "Part of a network of reactions for the thermal atomic layer deposition of Rh on itself. The slab was cut from the crystal at rev-vdW-DF2's lattice (a = 3.811 Å), and is 8.4 Å thick, with its lowest 50% of atoms held. It has (111) terraces three atoms wide, between (100) steps. In rev-vdW-DF2's tests of this slab with Cl, CO and an adatom, a finer k-mesh than the energies' moved an energy of adsorption by up to 0.02 eV (1.3%), a wider cell (where the site was the same) by 0.006 eV (0.4%), and more held layers by 0.03 eV (1.7%), where the percentages are of those energies' mean size. The clean slab has no moment in rev-vdW-DF2, but r²SCAN+rVV10 has a magnetic state that is 2 meV an atom lower, which isn't used.", "method": "Plane-wave PAW DFT. rev-vdW-DF2 made the structures and vibrations, from starts that learned potentials proposed, and r²SCAN+rVV10, optB88-vdW and RPBE are single points on those structures. optB88-vdW is close kin to rev-vdW-DF2, so their agreement shows little, and RPBE has no dispersion, so it binds large fragments too weakly. A star marks what is adsorbed. Each fragment is alone in its cell on a clean face, where a film that grows is crowded and rough. Energies are electronic, with no zero-point energy unless they say so. The slab is Rh72, with its lowest 36 atoms held, in a cell of 1.07 nm² by 25 Å, with a dipole correction. Its k-mesh is 2×2 shifted for structures and 3×3 for energies, which are extrapolated from a Gaussian smearing of 0.2 eV. Each energy had a search for lower electronic states. rev-vdW-DF2's also tested for a magnet, and the other methods have spin only where it found one. Free molecules and solids were relaxed in rev-vdW-DF2 too, in cells and meshes of their own, and each method has one cutoff for them and the slab. Atoms count as bonded within 1.22 times the sum of their covalent radii plus 0.1 Å, and hollows of different stacking aren't told apart. Wavenumbers are with the slab held still, so by the reduced mass the stretch of a bond to one of its atoms is too low, by up to about half where that atom is much the lighter.", "search": "The learned potential PET-MAD relaxed 112 starts, which were made by docking it at random sites. It then tried 64 changes to the lowest. Another learned potential relaxed 144 more starts. DFT relaxed 4 of the proposed structures.", "known_errors": ["Against 9 binding energies of H, O and small molecules on Ru, Rh and Ir, derived from measurements, the mean absolute error was 0.33 eV (29% of the mean size) in rev-vdW-DF2, 0.49 (43%) in r²SCAN+rVV10, 0.33 (29%) in optB88-vdW and 0.29 (25%) in RPBE. In rev-vdW-DF2, all of them were too strong. RPBE's error is mostly that of NH₃ and two alkanes, which it binds too weakly or not at all. In rev-vdW-DF2, 7 differences between them of over 0.2 eV (0.61 on average) were 25% off, and 100% had the right sign. So rev-vdW-DF2 missed our pass mark (0.2 eV and 25%, with differences under 50% off and 85% right in sign). Trends between faces are barely tested. No measured case had a halogen, a precursor or a large ligand, or was on Mo or a compound.", "A random 75 early fragments were searched again, about three times as hard and from another seed. In rev-vdW-DF2 that found a state over 0.1 eV lower (3% of a mean formation energy) in 6 of them, by at most 0.8 eV. The larger ones among them had had about 50 to 65 starts on PET-MAD, where later ones have 112."], "first_starts_that_became_something_else_on_PET-MAD": {"CH2C(C)O* + H*": 13, "CH2CCHO*": 7, "CH2CHCO*": 5, "CCH2CHO*": 4, "others": 9}, "formation_energy_eV": {"reaction": "3 CH4(g) + H2O(g) → CH2CH(C)O* + 5.5 H2(g)", "rev-vdW-DF2": 3.03, "r²SCAN+rVV10": 3.23, "optB88-vdW": 3.08, "RPBE": 4.57, "range": "1.54 eV, 44% of their mean size (0.20 eV without RPBE)", "signs": "agree"}, "in_rev-vdW-DF2": {"bonded": "C to 3 Rh; C to 1 Rh; O to 1 Rh", "bonds_to_the_slab_Å": {"C1–Rh(s)": [1.95, 2.0, 2.01], "C4–Rh(s)": [2.06], "O7–Rh(s)": [1.94]}, "own_bonds_Å": {"C1–C2": 1.53, "C2–H3": 1.11, "C2–C4": 1.53, "C4–H5": 1.1, "C4–H6": 1.1, "C2–O7": 1.42}, "bader_charge_e": -0.71, "bader_charges_e": {"C1": -0.33, "C2": 0.53, "H3": 0.04, "C4": -0.13, "H5": 0.04, "H6": 0.03, "O7": -0.89}, "work_function_eV": {"clean": 5.15, "with_it": 5.08}, "d_band_centre_of_the_bonded_atoms_when_clean_eV": -1.76, "largest_move_of_a_slab_atom_Å": 0.12, "wavenumbers_cm-1": "132 223 241 411 435 452 467 544 639 679 854 913 979 1015 1058 1166 1219 1352 2833 2925 3001", "poses_and_their_eV_above_it_on_the_structures_mesh": [["C to 3 Rh; C to 1 Rh; O to 1 Rh", 0.0], ["C to 3 Rh; C to 1 Rh; O to 2 Rh", 0.2], ["C to 3 Rh; C to 1 Rh; O to 2 Rh", 0.36], ["C to 3 Rh; C to 2 Rh; H to 1 Rh; O to 1 Rh", 0.5]], "structure_Å": "C1 0.00 0.00 0.13; C2 -0.44 -0.50 1.50; H3 -0.03 0.16 2.29; C4 0.06 -1.94 1.67; H5 -0.45 -2.43 2.52; H6 1.15 -2.00 1.78; O7 -1.85 -0.47 1.61; Rh(s) -1.30 0.53 -1.30; Rh(s) 0.80 -1.19 -1.29; Rh(s) 1.16 1.39 -0.60; Rh(s) -0.62 -2.99 0.03; Rh(s) -2.75 -1.23 0.06"}, "run_times": ["a search for a fragment's poses with the learned potential PET-MAD (79 atoms): 458 s on 16 vCPUs (AMD EPYC).", "relaxations with a learned potential, and not DFT (79 atoms): 22 s on one shared H100.", "rev-vdW-DF2 relaxation of a slab, 5 runs (72 to 79 atoms): 34 to 136 s each on 16 vCPUs (AMD EPYC, Intel Xeon).", "rev-vdW-DF2 single point on a slab, with a search for lower electronic states, 3 runs (72 to 79 atoms): 25 to 380 s each on 16 vCPUs (AMD EPYC).", "r²SCAN+rVV10 single point on a slab, with a search for lower electronic states, 2 runs (72 to 79 atoms): 122 to 151 s each on 16 vCPUs (AMD EPYC).", "optB88-vdW single point on a slab, with a search for lower electronic states, 2 runs (72 to 79 atoms): 38 to 77 s each on 16 vCPUs (AMD EPYC).", "RPBE single point on a slab, with a search for lower electronic states, 2 runs (72 to 79 atoms): 29 to 44 s each on 16 vCPUs (AMD EPYC).", "rev-vdW-DF2 force constants of an adsorbate by finite differences in the DFT code, 2 runs (79 atoms): 303 to 570 s each on 16 vCPUs (AMD EPYC)."]}